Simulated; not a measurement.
{"formula": "RbNdMo2O8", "space_group": "Pbcn", "property": "refractive index and optical absorption", "method": {"name": "r²SCAN by independent particles, moved to HSE06's gap, without excitons, local fields, phonons or spin–orbit coupling", "program": "our DFT code", "known_error": "We have no test with 4f electrons held in the core, and in our tests on 54 other crystals with direct gaps over 1.2 eV, it missed the refractive index measured below the gap by 3% on average."}, "notes": ["The 4f electrons of Nd are held in the core, so every transition from or to them is missing, and the real crystal can absorb light below these onsets.", "The onsets share the error of HSE06's gap. In our tests on 35 oxides of early transition metals to which it gave over 4 eV, HSE06's gap was always wider than the measured one, mostly an edge of absorption, by 1.0 eV on average.", "The remaining notes are on the crystal's structure and ground state.", "Nd is calculated as trivalent, with its 4f electrons held in the core, so their moment and levels are left out. Its PAW file is pslibrary's, regenerated with an added f projector that was set by agreement with VASP.", "The gap in r²SCAN is usually too narrow, but the 4f levels that are left out, above all Pr's and Tb's, can really lie inside a wide gap, and make the real one narrower still."], "structure": {"cell": {"a": 5.184, "b": 19.056, "c": 8.261}, "sites": [["Rb", "4c", 0, 0.2299, 0.25], ["Nd", "4c", 0, 0.9933, 0.25], ["Mo", "8d", 0.0197, 0.3995, 0.5158], ["O", "8d", 0.1034, 0.3156, 0.9748], ["O", "8d", 0.2348, 0.4091, 0.683], ["O", "8d", 0.2205, 0.4015, 0.3431], ["O", "8d", 0.2452, 0.4629, 0.0011]], "relaxed_in": "r²SCAN", "starting_structure": "a measured one from the Crystallography Open Database"}, "values": {"refractive_index_at_long_wavelengths": 1.91, "electronic_permittivity": 3.65, "refractive_index_at_589_nm": 1.95, "refractive_index_at_589_nm_by_polarisation": {"along a": 1.96, "along b": 1.96, "along c": 1.94}, "birefringence_at_long_wavelengths": 0.018, "birefringence_at_589_nm": 0.017, "abbe_number": 30, "onset_of_direct_absorption_at_1_per_μm_eV": 5.38, "onset_above_band_gap_eV": 0.25, "onset_of_direct_absorption_at_10_per_μm_eV": 5.56, "direct_absorption_at_589_nm_per_μm": 0, "efficiency_of_an_ideal_solar_cell_0.5_μm_thick_by_direct_absorption_percent": 0.0}, "ground_state": {"method": "r²SCAN", "program": "our DFT code", "energy_above_hull_meV_per_atom": 0, "magnetic_order_without_4f_moments": "none"}, "notes_on_the_results": {"notes": ["Every transition is moved up by 1.06 eV, which makes the least direct gap 5.13 eV, as in HSE06. That is also its band gap.", "The transition across r²SCAN's least direct gap, at Γ, is forbidden or nearly so: its Kane energy 2|p|²/m is under 0.01 eV. The first transition at that point whose mean Kane energy is 1 eV or more lies 0.38 eV higher.", "Some polarisation reaches 1 per μm at 5.30 eV, and at 5.50 eV all of them do, a spread of 0.20 eV. By axis, it is first reached at 5.30 eV along a, 5.50 eV along b and 5.38 eV along c.", "Up to 12 eV, the mean ε₂, smoothed by 0.1 eV, has peaks of 6.8 at 6.1 eV and 6.0 at 9.0 eV."]}, "run_times": {"this_property": ["Our DFT code, HSE06 single point with band energies (48 atoms, 8 k-points, bands at 5 k-points): 5.1 min on 32 vCPUs (AMD EPYC).", "Our DFT code, r²SCAN single point with independent-particle optics (48 atoms, 24 k-points, 12-point k-mesh for the optics, 415 bands, k·p interpolation between the k-points): 76 s on 16 vCPUs (AMD EPYC).", "Our DFT code, r²SCAN single point with independent-particle optics (48 atoms, 24 k-points, 1 k-point for the optics, 150 empty bands): 44 s on 16 vCPUs (AMD EPYC).", "Together these used 3.3 vCPU-hours."]}}